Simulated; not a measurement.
{"formula": "Sn(OH)Br", "space_group": "C2/m", "property": "Mössbauer parameters", "of": {"nucleus": "119Sn"}, "method": {"name": "r²SCAN+rVV10", "program": "dft", "known_error": "In our tests its isomer shifts missed 27 measured ones by 0.12 mm/s on average, and its splittings were typically a quarter off, and too large for tin(II)."}, "notes": ["The parameters are for atoms at rest. Velocities are for the γ ray of 23.87 keV. The splitting has the sign of eQVzz, for the excited level's tabulated quadrupole moment Q of −132 mb (Stone, IAEA, INDC(NDS)-0833, 2021).", "The isomer shift is against CaSnO₃ or SnO₂, from the density at the nucleus by a straight line that is fitted to the measured shifts of 27 sites. How well it ranks similar crystals hasn't been tested.", "Spin–orbit coupling is left out, which can move the gradients at and beside Sn. In our tests it moved some heavy elements' by next to nothing, and Bi's in Bi₂Se₃ by over half.", "The remaining notes are on the crystal's structure and ground state.", "The gap in r²SCAN+rVV10 is typically 20 to 30% too narrow, by our tests."], "structure": {"cell": {"a": 11.318, "b": 3.935, "c": 7.687, "beta": 120.89}, "sites": [["Sn", "4i", 0.1555, 0, 0.259], ["O", "4i", 0.2089, 0, 0.5778], ["H", "4i", 0.1323, 0, 0.6012], ["Br", "4i", 0.4395, 0, 0.216]], "relaxed_in": "r²SCAN+rVV10", "starting_structure": "a calculated one, made by putting other elements into a structure from the Materials Project or the Crystallography Open Database and relaxing it with the learned potential PET-OMat"}, "values": {"sites": {"Sn": {"isomer_shift_mm_per_s": 3.77, "quadrupole_splitting_mm_per_s": 1.3, "Vzz_1e21_V_per_m2": -15.6, "asymmetry": 0.22, "Vzz_axis": "towards a neighbouring O"}}}, "ground_state": {"method": "r²SCAN+rVV10", "program": "dft", "energy_above_hull_meV_per_atom": 6, "magnetic_order": "none"}, "notes_on_the_results": {"notes": ["By Löwdin's projections, Sn's valence shell holds 1.83 s and 1.37 p electrons, of which the p orbital along the axis of Vzz holds 0.53 electrons, and the two across it 0.42 each on average. These counts move charge from anions to cations, so they compare only between sites with like neighbours, and to about 0.03 electron. In our tests an imbalance of under 0.2 electron followed the gradient poorly. In a few test crystals an s electron was worth about +3.6 mm/s of shift, and a p electron −0.4."]}, "run_times": {"this_property": ["r²SCAN+rVV10 single point with electric field gradients (8 atoms, 240 k-points): 22 s on 4 vCPUs (Intel Xeon).", "r²SCAN+rVV10 single point (8 atoms, 240 k-points): 24 s on 4 vCPUs (Intel Xeon).", "Together these used 3.1 vCPU-minutes."]}}